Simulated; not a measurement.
{"formula": "PrAlO3", "space_group": "R-3c", "property": "the elastic constants, and the bulk, shear and Young's moduli", "method": {"name": "small strains, starting from the crystal as relaxed in r²SCAN+D4", "program": "our DFT code", "run_in": "r²SCAN+D4", "as_run": ["Our DFT code strained the relaxed crystal, in r²SCAN+D4."], "in_general": "The cell is strained slightly along each independent direction, its atoms are relaxed, and the elastic constants are read from the stresses, in the ground state's own method and magnetic order. The moduli are Hill's means for a dense polycrystal at 0 K. They say how a perfect crystal gives at first, and nothing of when it yields or breaks. Our DFT code, VASP or ABINIT gives the forces and stresses, and our own scripts fit the constants to them. Outside our DFT code they also relax the atoms, and they correct VASP's stress for its cutoff.", "caveats": ["Our PAW files hold the 4f electrons of Pr in the core, as those of a trivalent ion, so its 4f moments and levels are left out unless a method treats that shell by name."]}, "notes": ["Our DFT code strained the relaxed crystal, in r²SCAN+D4."], "values": {"bulk_modulus_in_GPa": 209, "shear_modulus_in_GPa": 125, "Young's_modulus_in_GPa": 312}, "structure": {"cell": {"a": 5.341, "c": 12.967}, "sites": [["Pr", "6a", 0, 0, 0.25], ["Al", "6b", 0, 0, 0], ["O", "18e", 0.4591, 0, 0.25]], "relaxed_in": "r²SCAN+D4", "starting_structure": "a calculated one from the Materials Project"}, "notes_on_the_results": {"notes": ["Elastic constants in GPa (atoms relaxed under strains of about 1%, x along a and y in the plane of a and b): C₁₁ = 375, C₁₂ = 142, C₁₃ = 102, C₃₃ = 437, C₄₄ = 131, C₁₄ = 40.6.", "A polycrystal, by Hill's mean: bulk modulus 209 GPa, shear modulus 125 GPa, Young's modulus 312 GPa, Poisson's ratio 0.25.", "A scan of these strained cells with the program dftd4 found no sharp step in D4."]}, "run_times": {"this_calculation": ["Our DFT code, r²SCAN+D4 relaxation in a fixed cell for the elastic constants, 4 runs (10 atoms, 6×6×6 k-mesh): from 12 s (7 steps) to 18 s (11 steps) on 16 vCPUs (AMD EPYC), summing to 58 s.", "Our DFT code, r²SCAN+D4 relaxation in a fixed cell for the elastic constants (10 atoms, 6×6×6 k-mesh, 1 step): 12 s on 4 vCPUs (AMD EPYC).", "dftd4, D4 dispersion coefficients under strain (10 atoms): 2 s on 4 vCPUs (AMD EPYC).", "Together these used 16 vCPU-minutes."]}}